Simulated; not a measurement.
{"series": "elimination from an adsorbed fragment, as the top layers change (reaction: SiHCl* → Si* + HCl(g); crystal: Si; face: (001)-2×1; cover of the other sites: H; site: neighbouring atoms of two dimers in one row, bridged)", "what_changes": "the top layers", "about": "These values are gathered from the members' own records, and the series may have further members that aren't given here. A pair of members is compared in the methods that have both. The methods disagree on it if two put it in opposite orders, each by more than any stated margin, and it's otherwise too close to tell if one is within that margin. Signs are counted likewise. A percentage is null where the mean size is within the margin. Agreement between methods doesn't show that they're right.", "quantities": [{"quantity": "the barrier from the lowest earlier minimum on the surface to the saddle, in eV", "methods_and_checks": [{"for": ["the crystal's own, bridging neighbouring atoms of two dimers in one row (Si and Si)"], "about": "Plane-wave PAW DFT on slabs in the DFT code, with no zero-point terms. A learned potential proposed the structures, r²SCAN+rVV10 converged them, and any other method is a single point on those. This sort of step hasn't been checked against measurements. Where 17 of our saddles' energies from the gas were set against experiments, mostly for small molecules on silicon and metals, r²SCAN+rVV10 was off by 0.38 eV on average (70% of their mean size), and too low in 16. On the same structures the error was 0.30 eV (55%) in rev-vdW-DF2, 0.28 eV (51%) in RPBE. RPBE has no dispersion term, so can put a state that dispersion binds, as it does a large adsorbed molecule, far too high. The methods' agreement is therefore also counted without it."}, {"for": ["with its top layer of Ge, bridging neighbouring atoms of two dimers in one row (Ge and Ge)"], "about": "Plane-wave PAW DFT on slabs in the DFT code, with no zero-point terms. A learned potential proposed the structures, r²SCAN+rVV10 converged them, and any other method is a single point on those. This sort of step hasn't been checked against measurements. Where 17 of our saddles' energies from the gas were set against experiments, mostly for small molecules on silicon and metals, r²SCAN+rVV10 was off by 0.38 eV on average (70% of their mean size), and too low in 16. On the same structures the error was 0.30 eV (55%) in rev-vdW-DF2, 0.28 eV (51%) in RPBE. RPBE has no dispersion term, so can put a state that dispersion binds, as it does a large adsorbed molecule, far too high. The methods' agreement is therefore also counted without it. A value “on a cluster” is a hybrid's on the slab, corrected to the named method on a cluster that is cut from it, and so isn't independent of that hybrid's."}], "members": [{"member": "the crystal's own, bridging neighbouring atoms of two dimers in one row (Si and Si)", "r²SCAN+rVV10": 2.46, "HSE06-D3(BJ)": 2.58, "rev-vdW-DF2": 2.28, "RPBE": 2.27, "ωB97M-V": 2.91}, {"member": "with its top layer of Ge, bridging neighbouring atoms of two dimers in one row (Ge and Ge)", "r²SCAN+rVV10": 2.82, "CCSD(T) on a cluster": 2.84, "HSE06-D3(BJ)": 2.79, "rev-vdW-DF2": 2.49, "RPBE": 2.36, "ωB97M-V on a cluster": 2.88}], "agreement": {"margin": 0.03, "all methods but RPBE and CCSD(T) on a cluster and ωB97M-V on a cluster": {"on_each_member's_sign": {"agree": 2, "disagree": 0}, "on_each_pair's_order": {"agree": 1, "disagree": 0}}, "all methods": {"on_each_member's_sign": {"agree": 2, "disagree": 0}, "on_each_pair's_order": {"agree": 1, "disagree": 0}}, "HSE06-D3(BJ) against r²SCAN+rVV10": {"on_each_member's_sign": {"agree": 2, "disagree": 0}, "on_each_pair's_order": {"agree": 1, "disagree": 0}, "mean_difference": 0.045, "mean_absolute_difference_as_percent_of_the_mean_size": 2.8, "mean_absolute_difference_in_changes_between_members_as_percent_of_their_mean_size": 41.7}, "rev-vdW-DF2 against r²SCAN+rVV10": {"on_each_member's_sign": {"agree": 2, "disagree": 0}, "on_each_pair's_order": {"agree": 1, "disagree": 0}, "mean_difference": -0.255, "mean_absolute_difference_as_percent_of_the_mean_size": 9.7, "mean_absolute_difference_in_changes_between_members_as_percent_of_their_mean_size": 41.7}, "RPBE against r²SCAN+rVV10": {"on_each_member's_sign": {"agree": 2, "disagree": 0}, "on_each_pair's_order": {"agree": 1, "disagree": 0}, "mean_difference": -0.325, "mean_absolute_difference_as_percent_of_the_mean_size": 12.3, "mean_absolute_difference_in_changes_between_members_as_percent_of_their_mean_size": 75.0}}}, {"quantity": "the largest rise on the whole way from the reactants to the products, any desorption included, in eV", "methods_and_checks": [{"for": ["the crystal's own, bridging neighbouring atoms of two dimers in one row (Si and Si)"], "about": "Plane-wave PAW DFT on slabs in the DFT code, with no zero-point terms. A learned potential proposed the structures, r²SCAN+rVV10 converged them, and any other method is a single point on those. This sort of step hasn't been checked against measurements. Where 17 of our saddles' energies from the gas were set against experiments, mostly for small molecules on silicon and metals, r²SCAN+rVV10 was off by 0.38 eV on average (70% of their mean size), and too low in 16. On the same structures the error was 0.30 eV (55%) in rev-vdW-DF2, 0.28 eV (51%) in RPBE. RPBE has no dispersion term, so can put a state that dispersion binds, as it does a large adsorbed molecule, far too high. The methods' agreement is therefore also counted without it."}, {"for": ["with its top layer of Ge, bridging neighbouring atoms of two dimers in one row (Ge and Ge)"], "about": "Plane-wave PAW DFT on slabs in the DFT code, with no zero-point terms. A learned potential proposed the structures, r²SCAN+rVV10 converged them, and any other method is a single point on those. This sort of step hasn't been checked against measurements. Where 17 of our saddles' energies from the gas were set against experiments, mostly for small molecules on silicon and metals, r²SCAN+rVV10 was off by 0.38 eV on average (70% of their mean size), and too low in 16. On the same structures the error was 0.30 eV (55%) in rev-vdW-DF2, 0.28 eV (51%) in RPBE. RPBE has no dispersion term, so can put a state that dispersion binds, as it does a large adsorbed molecule, far too high. The methods' agreement is therefore also counted without it. A value “on a cluster” is a hybrid's on the slab, corrected to the named method on a cluster that is cut from it, and so isn't independent of that hybrid's."}], "members": [{"member": "the crystal's own, bridging neighbouring atoms of two dimers in one row (Si and Si)", "r²SCAN+rVV10": 2.46, "HSE06-D3(BJ)": 2.58, "rev-vdW-DF2": 2.28, "RPBE": 2.27, "ωB97M-V": 2.91}, {"member": "with its top layer of Ge, bridging neighbouring atoms of two dimers in one row (Ge and Ge)", "r²SCAN+rVV10": 2.82, "CCSD(T) on a cluster": 2.84, "HSE06-D3(BJ)": 2.79, "rev-vdW-DF2": 2.49, "RPBE": 2.36, "ωB97M-V on a cluster": 2.88}], "agreement": {"margin": 0.03, "all methods but RPBE and CCSD(T) on a cluster and ωB97M-V on a cluster": {"on_each_member's_sign": {"agree": 2, "disagree": 0}, "on_each_pair's_order": {"agree": 1, "disagree": 0}}, "all methods": {"on_each_member's_sign": {"agree": 2, "disagree": 0}, "on_each_pair's_order": {"agree": 1, "disagree": 0}}, "HSE06-D3(BJ) against r²SCAN+rVV10": {"on_each_member's_sign": {"agree": 2, "disagree": 0}, "on_each_pair's_order": {"agree": 1, "disagree": 0}, "mean_difference": 0.045, "mean_absolute_difference_as_percent_of_the_mean_size": 2.8, "mean_absolute_difference_in_changes_between_members_as_percent_of_their_mean_size": 41.7}, "rev-vdW-DF2 against r²SCAN+rVV10": {"on_each_member's_sign": {"agree": 2, "disagree": 0}, "on_each_pair's_order": {"agree": 1, "disagree": 0}, "mean_difference": -0.255, "mean_absolute_difference_as_percent_of_the_mean_size": 9.7, "mean_absolute_difference_in_changes_between_members_as_percent_of_their_mean_size": 41.7}, "RPBE against r²SCAN+rVV10": {"on_each_member's_sign": {"agree": 2, "disagree": 0}, "on_each_pair's_order": {"agree": 1, "disagree": 0}, "mean_difference": -0.325, "mean_absolute_difference_as_percent_of_the_mean_size": 12.3, "mean_absolute_difference_in_changes_between_members_as_percent_of_their_mean_size": 75.0}}}, {"quantity": "the reaction energy, in eV", "methods_and_checks": [{"for": ["the crystal's own, bridging neighbouring atoms of two dimers in one row (Si and Si)"], "about": "Plane-wave PAW DFT on slabs in the DFT code, with no zero-point terms. A learned potential proposed the structures, r²SCAN+rVV10 converged them, and any other method is a single point on those. This sort of step hasn't been checked against measurements. Where 17 of our saddles' energies from the gas were set against experiments, mostly for small molecules on silicon and metals, r²SCAN+rVV10 was off by 0.38 eV on average (70% of their mean size), and too low in 16. On the same structures the error was 0.30 eV (55%) in rev-vdW-DF2, 0.28 eV (51%) in RPBE. RPBE has no dispersion term, so can put a state that dispersion binds, as it does a large adsorbed molecule, far too high. The methods' agreement is therefore also counted without it."}, {"for": ["with its top layer of Ge, bridging neighbouring atoms of two dimers in one row (Ge and Ge)"], "about": "Plane-wave PAW DFT on slabs in the DFT code, with no zero-point terms. A learned potential proposed the structures, r²SCAN+rVV10 converged them, and any other method is a single point on those. This sort of step hasn't been checked against measurements. Where 17 of our saddles' energies from the gas were set against experiments, mostly for small molecules on silicon and metals, r²SCAN+rVV10 was off by 0.38 eV on average (70% of their mean size), and too low in 16. On the same structures the error was 0.30 eV (55%) in rev-vdW-DF2, 0.28 eV (51%) in RPBE. RPBE has no dispersion term, so can put a state that dispersion binds, as it does a large adsorbed molecule, far too high. The methods' agreement is therefore also counted without it. A value “on a cluster” is a hybrid's on the slab, corrected to the named method on a cluster that is cut from it, and so isn't independent of that hybrid's."}], "members": [{"member": "the crystal's own, bridging neighbouring atoms of two dimers in one row (Si and Si)", "r²SCAN+rVV10": 2.25, "HSE06-D3(BJ)": 2.23, "rev-vdW-DF2": 2.07, "RPBE": 1.86, "ωB97M-V": 2.34}, {"member": "with its top layer of Ge, bridging neighbouring atoms of two dimers in one row (Ge and Ge)", "r²SCAN+rVV10": 2.07, "CCSD(T) on a cluster": 2.01, "HSE06-D3(BJ)": 2.04, "rev-vdW-DF2": 1.83, "RPBE": 1.55, "ωB97M-V on a cluster": 2.11}], "agreement": {"margin": 0.03, "all methods but RPBE and CCSD(T) on a cluster and ωB97M-V on a cluster": {"on_each_member's_sign": {"agree": 2, "disagree": 0}, "on_each_pair's_order": {"agree": 1, "disagree": 0}}, "all methods": {"on_each_member's_sign": {"agree": 2, "disagree": 0}, "on_each_pair's_order": {"agree": 1, "disagree": 0}}, "HSE06-D3(BJ) against r²SCAN+rVV10": {"on_each_member's_sign": {"agree": 2, "disagree": 0}, "on_each_pair's_order": {"agree": 1, "disagree": 0}, "mean_difference": -0.025, "mean_absolute_difference_as_percent_of_the_mean_size": 1.2, "mean_absolute_difference_in_changes_between_members_as_percent_of_their_mean_size": 5.6}, "rev-vdW-DF2 against r²SCAN+rVV10": {"on_each_member's_sign": {"agree": 2, "disagree": 0}, "on_each_pair's_order": {"agree": 1, "disagree": 0}, "mean_difference": -0.21, "mean_absolute_difference_as_percent_of_the_mean_size": 9.7, "mean_absolute_difference_in_changes_between_members_as_percent_of_their_mean_size": 33.3}, "RPBE against r²SCAN+rVV10": {"on_each_member's_sign": {"agree": 2, "disagree": 0}, "on_each_pair's_order": {"agree": 1, "disagree": 0}, "mean_difference": -0.455, "mean_absolute_difference_as_percent_of_the_mean_size": 21.1, "mean_absolute_difference_in_changes_between_members_as_percent_of_their_mean_size": 72.2}}}]}